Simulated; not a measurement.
{"material": "amorphous Si₄₅C₂₂H₂₂N₁₁ at 2.372 g/cm³", "nominal_atomic_percent": {"C": 22.0, "H": 22.0, "N": 11.0, "Si": 45.0}, "how_its_cells_were_made": "Learned potentials (NEPs) cooled 6 melts of about 118 atoms (starting temperature 3300 to 4000 K) at 8 to 29 K/ps, at the stated density. Of several coolings of each, the amorphous one of lowest energy was annealed by the learned potential PET-MAD. The amorphous ones were 1 from NEP89 and 5 from the NEP fitted to PBEsol. VASP, in r²SCAN+rVV10 without spin, then relaxed each glass's atoms at 0 K. Springs hindered gas molecules from forming while it was hot. The density is an input. So fast a quench leaves far more dangling bonds than a real film has, and the composition may really crystallise or unmix.", "cell": "Number 6 of 6. One cell's values scatter about the glass's.", "atoms_in_the_cell": {"C": 26, "H": 27, "N": 13, "Si": 54}, "structure": {"method": "A learned potential's quench, last relaxed in r²SCAN+rVV10 by our DFT code.", "cubic_cell_side_angstrom": 11.258, "positions_angstrom": {"C": [[0.91, 5.55, 11.17], [6.09, 10.42, 6.12], [8.35, 9.55, 3.63], [7.87, 6.32, 4.01], [1.5, 5.81, 5.31], [3.18, 0.19, 11.21], [6.81, 8.0, 1.6], [10.54, 4.96, 3.17], [6.94, 1.16, 3.87], [8.14, 10.3, 0.25], [5.27, 8.99, 10.58], [2.44, 5.09, 2.42], [9.72, 5.52, 6.2], [8.75, 8.57, 6.32], [9.82, 2.03, 3.61], [3.16, 3.19, 0.04], [7.74, 3.28, 5.69], [10.73, 2.5, 6.71], [1.06, 0.41, 2.19], [2.3, 2.93, 7.2], [3.4, 1.92, 2.78], [8.71, 0.3, 6.21], [0.89, 2.18, 9.82], [9.35, 1.15, 9.29], [3.53, 6.3, 11.05], [5.5, 10.83, 1.68]], "H": [[1.77, 7.88, 9.74], [9.52, 8.32, 1.56], [5.06, 6.74, 8.79], [4.5, 0.12, 4.47], [6.04, 4.03, 7.76], [2.91, 10.52, 3.55], [6.58, 1.04, 10.76], [9.71, 6.19, 10.07], [5.63, 3.01, 10.22], [3.09, 9.72, 9.07], [8.64, 6.78, 8.37], [0.27, 6.9, 1.96], [7.54, 2.9, 10.54], [7.52, 5.47, 0.13], [6.99, 5.75, 6.51], [3.65, 7.08, 4.56], [1.52, 5.44, 6.34], [7.7, 1.43, 1.5], [6.32, 8.02, 7.56], [10.95, 8.54, 10.49], [4.95, 11.21, 9.13], [6.19, 0.72, 3.2], [7.74, 7.97, 10.07], [10.87, 7.51, 7.77], [1.46, 8.88, 4.75], [8.84, 6.01, 1.44], [1.89, 6.83, 5.35]], "N": [[7.56, 10.1, 8.59], [1.73, 0.8, 5.25], [7.64, 3.85, 2.5], [10.55, 7.51, 4.31], [3.88, 8.06, 2.12], [0.06, 4.7, 8.53], [1.19, 3.26, 4.35], [5.55, 5.79, 1.96], [6.86, 1.6, 8.01], [10.09, 1.19, 0.76], [9.98, 3.7, 10.82], [8.67, 3.8, 8.35], [0.64, 3.19, 1.6]], "Si": [[8.78, 5.26, 2.7], [5.58, 1.01, 6.95], [1.85, 7.18, 11.05], [1.2, 2.38, 5.88], [5.89, 4.04, 2.17], [11.1, 2.52, 0.15], [2.41, 4.56, 4.24], [2.55, 4.76, 10.49], [6.85, 0.25, 0.73], [2.66, 1.68, 10.18], [6.39, 7.02, 3.14], [2.43, 11.03, 6.53], [10.92, 5.88, 4.78], [9.96, 10.14, 6.16], [10.15, 10.2, 3.73], [4.1, 10.34, 9.98], [0.51, 8.6, 3.62], [2.41, 3.2, 1.72], [10.13, 4.15, 7.4], [5.01, 2.9, 0.3], [4.41, 3.21, 3.85], [11.13, 3.27, 3.25], [4.96, 7.14, 10.21], [9.61, 0.04, 10.79], [4.41, 10.15, 5.29], [8.82, 2.9, 9.82], [2.07, 8.58, 1.72], [6.16, 2.33, 5.1], [9.54, 7.12, 7.25], [3.77, 6.21, 1.63], [2.22, 0.62, 3.55], [4.46, 8.15, 3.91], [8.11, 2.23, 2.94], [0.46, 10.45, 7.81], [0.15, 9.94, 10.22], [1.67, 10.68, 0.78], [7.12, 9.19, 7.14], [8.28, 9.12, 1.76], [3.38, 1.55, 7.83], [9.31, 1.98, 5.57], [7.47, 10.92, 4.87], [10.59, 0.7, 2.39], [11.04, 1.39, 8.39], [7.19, 9.36, 10.13], [7.98, 5.18, 5.55], [5.32, 9.09, 1.2], [7.27, 3.23, 7.52], [8.84, 7.95, 4.53], [10.73, 5.13, 10.13], [8.13, 0.44, 8.07], [6.54, 6.51, 0.49], [0.62, 5.46, 1.79], [1.52, 3.73, 8.65], [4.29, 0.89, 1.34]]}}, "density": {"method": "It's an input.", "g_per_cm3": 2.37}, "pressure": {"method": "The static pressure at that density, in r²SCAN+rVV10 by our DFT code.", "known_error": "It was within 1.5 GPa of VASP's in 19 films. It depends on the quench, and isn't a prediction of a deposited film's stress.", "gpa": -2.0}, "thermal_conductivity": {"method": "Calculated by the harmonic theory of Allen and Feldman, in r²SCAN+rVV10 without spin, by our plane-wave PAW DFT code. That relaxed the cell's atoms again at its volume, to 0.003 eV/Å, and found its force constants by perturbation theory, at 500 eV and the k-point (¼, ¼, ¼). They were interpolated to 4×4×4 wavevectors, with the long-ranged forces of the Born charges. A mode's diffusivity sums its couplings to the others by the heat flux, and we gave that sum's delta function a Gaussian's standard deviation of 1.6 meV, which is four spacings of the lower half of the modes. The modes have Bose–Einstein statistics, and the structure is frozen at every temperature. Anharmonicity, the long free paths of sound waves, any electrons' heat and a film's interfaces are left out.", "known_error": "It failed its check, and can read far too low. For 17 films of silicon nitride, silicon and carbon at room temperature, it gave a median 0.7 of the measured value, and 0.4 to 1.0 for eight in ten. It told them apart no better than one constant does. Hydrogenated silicon came out at a third of the measured value, and a bulk diamond-like carbon at under a tenth. Three carbon films read 0.8 to 1.5 at room temperature, and 0.4 to 0.9 at 100 K.", "cautions": ["Some of these results are doubtful; see the notes after them."], "at_300_k_w_per_m_k": 0.864, "along_x_y_and_z_at_300_k_w_per_m_k": [0.897, 0.834, 0.862], "by_temperature_w_per_m_k": {"100 K": 0.378, "150 K": 0.567, "200 K": 0.7, "250 K": 0.795, "300 K": 0.864, "400 K": 0.955, "500 K": 1.01, "600 K": 1.04}, "notes_on_the_results": {"cautions": ["In this cell, halving or doubling the Gaussian changes the value at 100 K by 16%."]}}, "dielectric_response": {"method": "Perturbation theory in r²SCAN+rVV10 by our DFT code, on a shifted 2×2×2 mesh, with the ions' part from the harmonic modes at Γ. One soft mode can dominate that part in a cell.", "known_error": "These weren't checked against measurements, and defect levels in a quenched cell's gap can inflate them. In 16 cells the electronic constant was a median 7% above that of a method in VASP, and the static one 11%.", "electronic_dielectric_constant": 6.49, "static_dielectric_constant": 9.89, "mean_born_charges_e": {"C": -2.52, "H": -0.47, "N": -2.9, "Si": 2.15}}, "run_times": ["r²SCAN+rVV10 relaxation, perturbation theory with a field and Allen–Feldman sums in our DFT code (120 atoms): 950 s on 16 vCPUs (AMD EPYC)."]}